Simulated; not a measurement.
{"title": "On AlN(0001), with three F for every four top Al atoms, Hacac hands one acac to one Al atom, and leaves with one of the surface's halogen atoms", "sort": "barrier of a ligand exchange", "process": "A model of a step in thermal atomic layer etching. Materials and reagents are varied systematically, so this pair needn't be a known or workable etch.", "equation": "F* + Hacac → acac* + HF", "notation": "A star marks what is bound to the surface. Each gas is the one written molecule, though some would condense or form dimers, as those of Al and Ga do strongly. acac is acetylacetonate.", "surface": "AlN(0001), with three F for every four top Al atoms. The reacting atom is one of the top Al atoms, chosen for its bonds to F. It starts with 3 N and 3 F as neighbours, of which no F is terminal. Only paths that hand the ligand to that atom were searched.", "series": [{"series": "On fluorides and fluorinated surfaces, Hacac hands one acac to a metal atom, and leaves with one of the surface's halogen atoms", "what_changes": "the surface", "here": "AlN(0001), with three F for every four top Al atoms"}, {"series": "On AlN(0001), with three F for every four top Al atoms, a reagent hands one acac to one Al atom, and leaves with one of the surface's halogen atoms", "what_changes": "the reagent", "here": "Hacac"}, {"series": "On AlN(0001), with three F for every four top Al atoms, HL hands one L to one Al atom, and leaves with one of the surface's halogen atoms", "what_changes": "the ligand L", "here": "acac"}], "method": {"slab": "The slab was cut from the bulk crystal, with 4 bilayers, and H on three in four of the back's N atoms, which fills its bands. The lowest 2 bilayers and those H are held. A search with a learned potential then led to a lower form of its top, which DFT confirmed and relaxed. For this record DFT relaxed all but the 76 held atoms of the slab's 152 (Al₆₄N₆₄H₁₂F₁₂), in a periodic cell of 12.42 by 12.42 Å at 120° (1.33 nm²) that is 27.5 Å high.", "dft": "Plane-wave PAW DFT, with a cutoff of 570 eV (around which the plane waves fade out), a 2×2 mesh of k-points shifted from Γ by 0.5 and 0.5 of a step, Gaussian smearing of 0.02 eV and a dipole correction. Each gas is one molecule in a box, at the same cutoff. Structures were converged on r²SCAN+rVV10's own forces, to 0.03 eV/Å unless a doubt says otherwise, by our optimiser, in which a learned potential only chooses the next point. Each energy is then a single point with a search for lower electronic states, magnetic ones included. The values in HSE06-D3(BJ), rev-vdW-DF2, RPBE and ωB97M-V are such single points on r²SCAN+rVV10's structures, and not those methods' own minima or saddles. RPBE has no dispersion term, so can put a state that dispersion binds, as it does a large adsorbed molecule, far too high.", "search": "Paths were searched with the potential PET-MAD (PET-MAD-S 1.6, learned from r²SCAN without spin), with D3(BJ) added. From 32 choices of reacting atoms it relaxed 297 poses with the bonds half made, tried to climb from 61 of them to saddles, and drove the bonds from 52 other starts, and found 36 paths, repeats included. The choices were of these sorts: H goes to a bridging F of the same Al atom; H goes to a bridging F that isn't bonded to that Al atom; H goes to a terminal F that isn't bonded to that Al atom. 6 of the lowest paths were then tried in DFT. The record gives one that runs downhill from the gas if there is one, and otherwise the lowest, preferring those without side reactions. Each saddle has a negative curvature in DFT, and was followed down on both sides. A lower path, or another reaction altogether, may exist. Any barrier between the gas and the path's start wasn't searched for in DFT. Where a path's products lie above its saddle, it was ranked mostly by their energy in the potential. The potential also searched for deeper bound states, from about 30 starts in which the ligand had already passed. In r²SCAN+rVV10, none had a rise to the products over 0.1 eV above the path's largest.", "zero_point_terms": "They are harmonic, from the vibrations of 14 atoms at and around the reacting bonds, with all the others held. None is given for a value whose free molecule isn't wholly among those atoms.", "warnings": "The optimiser's points go through the program's interface for dynamics, which can warn of a trajectory's energy whenever the search jumps to an unrelated structure. A real change of electronic state at a given structure shows against its single point, and is then listed as a doubt."}, "known_errors": ["This sort missed our check against the temperatures at which chlorosilanes begin to exchange Cl for F on fluoride powders, which tests only an order. Over 14 cases, the path's highest point over the free reagent in r²SCAN+rVV10 put 16 of 22 like pairs (73%) in the measured order, where the mark was 75% and chance gives 50%. No other reagent or sort of surface was tested. Si(CH₃)₄, which doesn't react, lay above SiCl₄ on 5 of the 5 fluorides that have both values, where the mark was 5 of 6. No single step's measured barrier was found.", "A search with twice the effort and another seed led DFT to a highest saddle or a product over 0.1 eV lower in 8 of 28 repeated cases (by up to 1.19 eV), and to another sort of outcome in 3. On bare oxides alone, it found a lower one in 4 of 7. A finer k-mesh changed 14 cases' energies by 0.003 eV on average (0.4% of their mean size), and by at most 0.01.", "Molecules and crystals passed our check of the changes between like cases, against measured or tabulated enthalpies, which include the vibrations that these energies lack. r²SCAN+rVV10's mean errors, with their shares of the enthalpies' mean size, were 0.17 eV (5%) for 19 sublimations of halides, 0.10 eV (9%) for 13 gaseous dimers and adducts, 0.31 eV (33%) for 9 gas reactions that each exchange two to four F for Cl (half of it from InF₃ alone) and 0.33 eV (35%) for 4 reactions that form gaseous acetylacetonates. In the first two groups its values mostly lie above the enthalpies. On r²SCAN+rVV10's structures the four shares were 4, 8, 50 and 52% in HSE06-D3(BJ); 11, 10, 39 and 46% in rev-vdW-DF2; 43, 42, 41 and 53% in RPBE; 4, 5, 35 and 24% in ωB97M-V.", "Energies are electronic ones, extrapolated to no smearing, with no zero-point, thermal or entropy terms and no spin–orbit coupling. They hold for this slab and coverage, and the slab's size wasn't varied for this case."], "doubts": ["Some of these results are doubtful; see the notes after them."], "reacting_bonds": {"site_and_mechanism": "H goes to a terminal F that isn't bonded to that Al atom", "bonds_to_form": ["O154–Al123", "H153–F150"], "bonds_to_break": ["H153–O160"]}, "outcome": "One saddle was found on the path. The step's largest rise is from the adsorbed complex to the products apart.", "values": [{"quantity": "barrier", "definition": "The energy of the saddle less that of the adsorbed complex. The path itself starts 0.21 eV above the latter, and no barrier between those two was calculated.", "eV": {"r²SCAN+rVV10": 0.53, "HSE06-D3(BJ)": 0.5, "rev-vdW-DF2": 0.55, "RPBE": 0.56, "ωB97M-V": 0.51}, "agreement": "The slab's 4 methods with dispersion span 0.05 eV, or 9% of r²SCAN+rVV10's value.", "zero_point_term_to_add_eV": {"r²SCAN+rVV10": -0.06}}, {"quantity": "saddle's energy from the gas", "definition": "The energy of the saddle less that of the reactants apart. It's negative where the saddle lies below the gas's level.", "eV": {"r²SCAN+rVV10": -3.3, "HSE06-D3(BJ)": -3.3, "rev-vdW-DF2": -2.74, "RPBE": -1.34, "ωB97M-V": -3.23}, "agreement": "The slab's 4 methods with dispersion agree on the sign, and span 0.56 eV, or 17% of r²SCAN+rVV10's value. RPBE, without dispersion, has the same sign as r²SCAN+rVV10."}, {"quantity": "reverse barrier", "definition": "The energy of the saddle less that of the path's end.", "eV": {"r²SCAN+rVV10": 0.43, "HSE06-D3(BJ)": 0.44, "rev-vdW-DF2": 0.44, "RPBE": 0.5, "ωB97M-V": 0.37}, "agreement": "The slab's 4 methods with dispersion span 0.07 eV, or 16% of r²SCAN+rVV10's value.", "zero_point_term_to_add_eV": {"r²SCAN+rVV10": 0.01}}, {"quantity": "largest rise", "definition": "Each method's own largest rise from one state to a later one, between the reactants and the products, among the states that it calculated. In r²SCAN+rVV10 it's from the adsorbed complex to the products apart.", "eV": {"r²SCAN+rVV10": 1.95, "HSE06-D3(BJ)": 1.74, "rev-vdW-DF2": 1.73, "RPBE": 1.16, "ωB97M-V": 1.82}, "agreement": "The slab's 4 methods with dispersion span 0.22 eV, or 11% of r²SCAN+rVV10's value.", "zero_point_term_to_add_eV": {"r²SCAN+rVV10": -0.12}}, {"quantity": "adsorption energy", "definition": "The energy of the adsorbed complex less that of the reactants apart. It's negative where the gas binds, before it reacts. Only places near the reacting sites were searched.", "eV": {"r²SCAN+rVV10": -3.83, "HSE06-D3(BJ)": -3.8, "rev-vdW-DF2": -3.3, "RPBE": -1.9, "ωB97M-V": -3.74}, "agreement": "The slab's 4 methods with dispersion agree on the sign, and span 0.53 eV, or 14% of r²SCAN+rVV10's value. RPBE, without dispersion, has the same sign as r²SCAN+rVV10."}, {"quantity": "reaction energy", "definition": "The energy of the products apart less that of the reactants apart. It's negative where the step releases energy. The surface after was relaxed from this path's end, and may not be in its lowest form.", "eV": {"r²SCAN+rVV10": -1.88, "HSE06-D3(BJ)": -2.06, "rev-vdW-DF2": -1.57, "RPBE": -0.74, "ωB97M-V": -1.92}, "agreement": "The slab's 4 methods with dispersion agree on the sign, and span 0.49 eV, or 26% of r²SCAN+rVV10's value. RPBE, without dispersion, has the same sign as r²SCAN+rVV10."}, {"quantity": "reaction energy before anything leaves", "definition": "The energy of the path's end less that of the reactants apart.", "eV": {"r²SCAN+rVV10": -3.73, "HSE06-D3(BJ)": -3.74, "rev-vdW-DF2": -3.18, "RPBE": -1.83, "ωB97M-V": -3.6}, "agreement": "The slab's 4 methods with dispersion agree on the sign, and span 0.56 eV, or 15% of r²SCAN+rVV10's value. RPBE, without dispersion, has the same sign as r²SCAN+rVV10."}, {"quantity": "desorption energy of what leaves", "definition": "The energy of the products apart less that of the path's end. It includes the surface's relaxation afterwards, and no barrier to it was searched for.", "eV": {"r²SCAN+rVV10": 1.85, "HSE06-D3(BJ)": 1.68, "rev-vdW-DF2": 1.61, "RPBE": 1.1, "ωB97M-V": 1.68}, "agreement": "The slab's 4 methods with dispersion agree on the sign, and span 0.24 eV, or 13% of r²SCAN+rVV10's value. RPBE, without dispersion, has the same sign as r²SCAN+rVV10.", "zero_point_term_to_add_eV": {"r²SCAN+rVV10": -0.06}}, {"quantity": "reaction energy once the surface has settled", "definition": "The same equation's energy, with the surface after in the lowest form that a separate search found for the ligand on that atom. It was relaxed by DFT, at a cutoff of 570 eV throughout, and no path to it was calculated. This record's doubts don't cover that form. In that form, 7 of the surface's own F have gone to new sites, and that state's energy includes this, on which the methods can differ much.", "eV": {"r²SCAN+rVV10": -2.2, "rev-vdW-DF2": -1.87, "RPBE": -1.07, "HSE06-D3(BJ)": -2.39, "ωB97M-V": -2.2}, "agreement": "The slab's 4 methods with dispersion agree on the sign, and span 0.52 eV, or 24% of r²SCAN+rVV10's value. RPBE, without dispersion, has the same sign as r²SCAN+rVV10."}], "rate_constants": {"about": "log₁₀ of rates in s⁻¹ over one saddle at one site, by harmonic transition-state theory. Each takes its method's energies, and r²SCAN+rVV10's quantum vibrations of the atoms that the zero-point terms cover, with those under 50 cm⁻¹ raised to that. The spread is that of the methods with dispersion. It isn't the whole error, since tunnelling, other paths, anharmonic motion and the other atoms' entropy are left out. None is given where a barrier is too low for the theory, or from a molecule that the method binds by under 3kT. They haven't been checked against measurements, and aren't rates of growth or etching.", "tables": [{"of": "From the adsorbed complex over the saddle. The molecule can desorb instead, so this doesn't rank gases by how readily they react. The products lie above this saddle, so the whole step can be far slower.", "rates": [{"celsius": 150, "log10_per_second": {"r²SCAN+rVV10": 7.0, "HSE06-D3(BJ)": 7.3, "rev-vdW-DF2": 6.7, "RPBE": 6.6, "ωB97M-V": 7.2}, "spread_in_decades": 0.6}, {"celsius": 250, "log10_per_second": {"r²SCAN+rVV10": 8.1, "HSE06-D3(BJ)": 8.4, "rev-vdW-DF2": 7.9, "RPBE": 7.8, "ωB97M-V": 8.3}, "spread_in_decades": 0.5}, {"celsius": 350, "log10_per_second": {"r²SCAN+rVV10": 8.9, "HSE06-D3(BJ)": 9.1, "rev-vdW-DF2": 8.7, "RPBE": 8.6, "ωB97M-V": 9.0}, "spread_in_decades": 0.4}]}, {"of": "Backwards from the path's end over the saddle. The molecule can desorb instead, so this doesn't rank gases by how readily they react.", "rates": [{"celsius": 150, "log10_per_second": {"r²SCAN+rVV10": 7.7, "HSE06-D3(BJ)": 7.5, "rev-vdW-DF2": 7.5, "RPBE": 6.8, "ωB97M-V": 8.3}, "spread_in_decades": 0.8}, {"celsius": 250, "log10_per_second": {"r²SCAN+rVV10": 8.7, "HSE06-D3(BJ)": 8.6, "rev-vdW-DF2": 8.6, "RPBE": 8.0, "ωB97M-V": 9.2}, "spread_in_decades": 0.6}, {"celsius": 350, "log10_per_second": {"r²SCAN+rVV10": 9.4, "HSE06-D3(BJ)": 9.3, "rev-vdW-DF2": 9.4, "RPBE": 8.9, "ωB97M-V": 9.9}, "spread_in_decades": 0.6}]}]}, "states": {"about": "All of these are r²SCAN+rVV10's, unless a key names another method. An atom's number is its place in the cell, and a bonded neighbour is any atom within about 1.3 times the sum of the covalent radii, which at a saddle can be a mere contact. Energies count from the surface before the step, with any arriving gas far away. An imaginary wavenumber is from DFT's curvature along a direction that the optimiser's model gave, so its size is a lower limit. Stiff vibrations are the harmonic ones above 1300 cm⁻¹, of the atoms around the reacting bonds alone. A slab's gap and edges are those of the whole thin slab at its k-points, surface states and underside included, so they aren't the material's own. Those points omit Γ, so they can overstate even the slab's gap, and serve only to compare states. Where a molecule has no bound empty level, its LUMO is a state of its box. The dipole is the whole cell's, and is positive where its positive end is on top.", "in_order": [{"state": "the surface before the step", "is": "a minimum", "bonded_neighbours_Å": {"Al123": "N107 1.96, N109 1.96, N102 1.96, F149 2.02, F147 2.03, F141 2.03", "F150": "Al126 1.66"}, "bader_charges_e": {"Al123": 2.57, "F150": -0.89}, "gap_eV": {"r²SCAN+rVV10": 3.6, "HSE06-D3(BJ)": 4.09}, "band_edges_from_the_vacuum_eV": {"r²SCAN+rVV10": {"highest_filled": -8.65, "lowest_empty": -5.05}, "HSE06-D3(BJ)": {"highest_filled": -9.32, "lowest_empty": -5.23}}, "dipole_e_Å": -3.21}, {"state": "the arriving gas", "is": "a molecule of C₅H₈O₂", "lengths_Å": {"H153–O160": 1.03}, "stiff_vibrations_per_cm": [1336, 1555, 1634, 2609], "bonded_neighbours_Å": {"H153": "O160 1.03", "O154": "C155 1.25", "O160": "H153 1.03, C158 1.31"}, "bader_charges_e": {"H153": 0.64, "O154": -1.2, "O160": -1.2}, "homo_lumo_gap_eV": {"r²SCAN+rVV10": 4.08, "HSE06-D3(BJ)": 4.96}}, {"state": "the adsorbed complex", "is": "a minimum off the path, the lowest that was found with the gas whole, which may lie at another site", "energy_eV": -3.83, "lengths_Å": {"H153–O160": 1.03, "O154–Al125": 1.77, "O160–Al113": 1.94}, "stiff_vibrations_per_cm": [1313, 1572, 1682, 2556], "bonded_neighbours_Å": {"Al113": "N109 1.86, N103 1.87, N97 1.88, O160 1.94", "Al125": "O154 1.77, N98 1.87, N105 1.88, N109 1.89", "H153": "O160 1.03", "O154": "C155 1.27, Al125 1.77", "O160": "H153 1.03, C158 1.37, Al113 1.94"}, "bader_charges_e": {"Al113": 2.52, "Al125": 2.52, "H153": 0.68, "O154": -1.4, "O160": -1.33, "sum over the atoms from the gas": 0.01}, "gap_eV": {"r²SCAN+rVV10": 3.55, "HSE06-D3(BJ)": 3.91}, "dipole_e_Å": -2.49, "other_bonds_since_the_reactants": "Al113–O160, Al116–F142, Al118–F149 and Al125–O154 formed, and Al113–F143, Al116–F147, Al118–F142, Al123–F141, Al123–F149 and Al125–F149 parted"}, {"state": "the path's start", "is": "a minimum", "energy_eV": -3.62, "lengths_Å": {"O154–Al123": 1.78, "H153–F150": 1.4, "H153–O160": 1.05}, "other_bonds_since_the_reactants": "Al113–O160 formed, and Al113–F143, Al123–F141, Al123–F147 and Al123–F149 parted"}, {"state": "the saddle", "is": "a saddle", "energy_eV": -3.3, "lengths_Å": {"O154–Al123": 1.75, "H153–F150": 0.98, "H153–O160": 1.76}, "angles_deg": {"O160–H153–F150": 142}, "imaginary_wavenumber_per_cm": 536, "stiff_vibrations_per_cm": [1351, 1541, 2998], "bonded_neighbours_Å": {"Al123": "O154 1.75, N109 1.88, N107 1.88, N102 1.88", "F150": "H153 0.98, Al126 1.86", "H153": "F150 0.98", "O154": "C155 1.28, Al123 1.75", "O160": "C158 1.32, Al113 1.78"}, "bader_charges_e": {"Al123": 2.53, "F150": -0.82, "H153": 0.77, "O154": -1.42, "O160": -1.42}, "gap_eV": {"r²SCAN+rVV10": 2.94, "HSE06-D3(BJ)": 3.27}, "dipole_e_Å": -2.68, "other_bonds_since_the_reactants": "Al113–O160 formed, and Al113–F143, Al123–F141, Al123–F147 and Al123–F149 parted"}, {"state": "the path's end", "is": "a minimum", "energy_eV": -3.73, "lengths_Å": {"O154–Al123": 1.74, "H153–F150": 1.13, "H153–O160": 2.65}, "stiff_vibrations_per_cm": [1352, 1396, 1464, 1560], "bonded_neighbours_Å": {"Al123": "O154 1.74, N109 1.88, N102 1.89, N107 1.89", "F150": "H153 1.13, Al126 1.79", "H153": "F150 1.13, F141 1.17", "O154": "C155 1.29, Al123 1.74", "O160": "C158 1.29, Al113 1.74"}, "bader_charges_e": {"Al123": 2.53, "F150": -0.82, "H153": 0.74, "O154": -1.43, "O160": -1.43}, "gap_eV": {"r²SCAN+rVV10": 2.76, "HSE06-D3(BJ)": 3.07}, "dipole_e_Å": -2.73, "other_bonds_since_the_reactants": "Al113–O160 and F141–H153 formed, and Al113–F143, Al123–F141, Al123–F147 and Al123–F149 parted"}, {"state": "the surface after the step", "is": "a minimum", "lengths_Å": {"O154–Al123": 1.74}, "stiff_vibrations_per_cm": [1395, 1560], "bonded_neighbours_Å": {"Al123": "O154 1.74, N109 1.88, N102 1.89, N107 1.89", "O154": "C155 1.29, Al123 1.74", "O160": "C158 1.29, Al113 1.74"}, "bader_charges_e": {"Al123": 2.53, "O154": -1.43, "O160": -1.43}, "gap_eV": {"r²SCAN+rVV10": 2.71, "HSE06-D3(BJ)": 3.02}, "band_edges_from_the_vacuum_eV": {"r²SCAN+rVV10": {"highest_filled": -7.11, "lowest_empty": -4.41}, "HSE06-D3(BJ)": {"highest_filled": -7.6, "lowest_empty": -4.58}}, "dipole_e_Å": -2.73, "other_bonds_since_the_reactants": "Al113–O160 and Al128–F152 formed, and Al113–F143, Al123–F141, Al123–F147 and Al123–F149 parted"}, {"state": "the leaving gas", "is": "a molecule of HF", "lengths_Å": {"H153–F150": 0.92}, "stiff_vibrations_per_cm": [4093], "bonded_neighbours_Å": {"F150": "H153 0.92", "H153": "F150 0.92"}, "bader_charges_e": {"F150": -0.72, "H153": 0.72}, "homo_lumo_gap_eV": {"r²SCAN+rVV10": 9.74, "HSE06-D3(BJ)": 10.74}}]}, "structures": {"about": "Positions in Å of the reacting groups and the atoms that hold them, with the vacuum along +z. The minima and saddles are r²SCAN+rVV10's. The slab is periodic in its plane, so two bonded atoms may be printed a cell apart.", "the path's start": "N102 6.18 7.16 14.46; N107 3.11 7.17 14.48; N109 4.65 4.46 14.44; Al113 3.11 3.57 15.00; Al123 4.64 6.25 15.03; Al126 0.02 3.55 15.03; F141 1.43 6.02 16.73; F150 0.31 3.48 16.72; H153 1.70 3.57 16.92; O154 4.45 5.95 16.78; C155 4.86 5.52 17.89; C156 6.04 6.16 18.52; C157 4.22 4.45 18.57; C158 3.25 3.61 18.14; C159 2.64 2.56 18.97; O160 2.74 3.67 16.87; H161 6.21 7.16 18.12; H162 6.91 5.52 18.29; H163 5.96 6.18 19.61; H164 4.59 4.24 19.57; H165 1.55 2.60 18.90; H166 2.96 2.64 20.00; H167 2.92 1.59 18.55", "the saddle": "N102 6.18 7.17 14.47; N107 3.10 7.16 14.48; N109 4.65 4.47 14.44; Al113 3.12 3.57 15.06; Al123 4.65 6.25 15.05; Al126 0.02 3.56 14.94; F141 1.37 5.93 16.73; F150 0.25 3.63 16.78; H153 1.13 4.02 16.96; O154 4.47 6.06 16.79; C155 4.78 5.65 17.96; C156 5.90 6.35 18.65; C157 4.14 4.58 18.60; C158 3.28 3.65 18.06; C159 2.77 2.53 18.88; O160 2.85 3.69 16.82; H161 5.96 7.39 18.34; H162 6.83 5.85 18.34; H163 5.83 6.26 19.73; H164 4.44 4.40 19.62; H165 1.69 2.41 18.75; H166 3.01 2.66 19.93; H167 3.22 1.61 18.50", "the path's end": "N102 6.18 7.17 14.48; N107 3.10 7.16 14.48; N109 4.66 4.48 14.43; Al113 3.13 3.56 15.04; Al123 4.65 6.25 15.07; Al126 0.01 3.57 15.00; F141 1.28 5.89 16.76; F150 0.15 3.90 16.75; H153 0.71 4.88 16.89; O154 4.42 6.18 16.79; C155 4.60 5.87 18.04; C156 5.44 6.80 18.83; C157 4.03 4.76 18.64; C158 3.33 3.72 18.04; C159 2.85 2.57 18.85; O160 3.07 3.68 16.78; H161 5.05 7.82 18.76; H162 6.44 6.85 18.38; H163 5.52 6.49 19.87; H164 4.20 4.66 19.70; H165 1.80 2.37 18.62; H166 2.99 2.73 19.91; H167 3.40 1.68 18.52"}, "notes_on_the_results": {"doubts": ["The slab is undoped, so the field of the crystal's spontaneous polarisation isn't screened by carriers. Its lowest empty level lies at its back, which narrows its gap and can take an adsorbate's electron.", "By the surface after the step, Al128–F152 formed too. The equation doesn't show that, and the energies include it.", "At the path's start Al123 has already lost F149, F147 and F141. That opening's saddle wasn't sought, and may be the higher one.", "In the adsorbed complex, from which the barrier counts, the gas is bonded to Al113 and Al125 and not to the reacting site. It binds there by 3.83 eV in r²SCAN+rVV10, so much of that value may be its release, and not the reaction's own barrier.", "This path leaves the surface 0.32 eV above its lowest form, so its reaction energy, and any rise to its products, overstate what the exchange has to cost."]}, "run_times": ["search for a molecule's low forms with the learned potential OrbMol-v2, 2 runs (2 to 15 atoms): 16 to 105 s each on 8 vCPUs (AMD EPYC).", "search for the step's paths with the learned potential PET-MAD and D3(BJ) (167 atoms): 19,600 s on 16 vCPUs (AMD EPYC).", "r²SCAN+rVV10 relaxation, with the learned potential PET-MAD choosing the steps, 12 runs (152 to 167 atoms): 92 to 335 s each on 16 vCPUs (AMD EPYC, Intel Xeon, Intel Xeon 6975P-C).", "r²SCAN+rVV10 single point, with a search for lower electronic states, 15 runs (152 to 167 atoms): 157 to 521 s each on 16 vCPUs (AMD EPYC, AMD EPYC 9755, Intel Xeon, Intel Xeon 6975P-C, Intel Xeon Platinum 8488C).", "r²SCAN+rVV10 relaxation of a molecule in the DFT code, with the learned potential PET-MAD choosing the steps, 3 runs (2 to 15 atoms): 13 to 29 s each on 8 vCPUs (AMD EPYC).", "r²SCAN+rVV10 single point of a molecule in the DFT code, with a search for lower electronic states, 5 runs (2 to 15 atoms): 14 to 48 s each on 8 vCPUs (AMD EPYC, AMD EPYC 9755).", "r²SCAN+rVV10 search for saddles and their ends in the DFT code, with the learned potential PET-MAD choosing the steps (167 atoms): 2,637 s on 16 vCPUs (Intel Xeon 6975P-C).", "rev-vdW-DF2 single point of a molecule in the DFT code, with a search for lower electronic states, 4 runs (2 to 15 atoms): 14 to 31 s each on 8 vCPUs (AMD EPYC).", "RPBE single point of a molecule in the DFT code, with a search for lower electronic states, 4 runs (2 to 15 atoms): 8 to 18 s each on 8 vCPUs (AMD EPYC).", "HSE06-D3(BJ) single point of a molecule in the DFT code, with a search for lower electronic states, 3 runs (2 to 15 atoms): 13 to 35 s each on 8 vCPUs (AMD EPYC).", "ωB97M-V single point of a molecule in the DFT code, with a search for lower electronic states, 3 runs (2 to 15 atoms): 36 to 111 s each on 8 vCPUs (AMD EPYC).", "rev-vdW-DF2 single point, with a search for lower electronic states, 3 runs (152 to 165 atoms): 132 to 305 s each on 16 vCPUs (Intel Xeon, Intel Xeon 6975P-C).", "RPBE single point, with a search for lower electronic states, 3 runs (152 to 165 atoms): 114 to 251 s each on 16 vCPUs (AMD EPYC, AMD EPYC 9755, Intel Xeon).", "HSE06-D3(BJ) single point, with a search for lower electronic states (152 atoms): 26 s on one H100.", "ωB97M-V single point, with a search for lower electronic states, 2 runs (152 to 165 atoms): 74 to 79 s each on one H100.", "rev-vdW-DF2 single points on 4 structures in the DFT code, with a search for lower electronic states (167 atoms): 789 s on 16 vCPUs (AMD EPYC 9755).", "RPBE single points on 4 structures in the DFT code, with a search for lower electronic states (167 atoms): 306 s on 16 vCPUs (AMD EPYC).", "HSE06-D3(BJ) single points on 4 structures in the DFT code, with a search for lower electronic states (167 atoms): 97 s on one H100.", "ωB97M-V single points on 4 structures in the DFT code, with a search for lower electronic states (167 atoms): 279 s on one H100.", "r²SCAN+rVV10 force constants by finite differences in the DFT code, 5 runs (152 to 167 atoms): 1,317 to 2,867 s each on 16 vCPUs (AMD EPYC, Intel Xeon, Intel Xeon 6975P-C).", "r²SCAN+rVV10 force constants by finite differences in the DFT code, 2 runs (2 to 15 atoms): 41 to 205 s each on 8 vCPUs (AMD EPYC).", "search for bound states with the learned potential PET-MAD and D3(BJ) (167 atoms): 292 s on 16 vCPUs (Intel Xeon).", "HSE06-D3(BJ) single point, with a search for lower electronic states, 2 runs (152 to 165 atoms): 786 to 963 s each on 16 vCPUs (AMD EPYC).", "ωB97M-V single point, with a search for lower electronic states (152 atoms): 5,184 s on 16 vCPUs (Intel Xeon).", "search for low forms with the learned potential PET-MAD and D3(BJ) (165 atoms): 4,110 s on 16 vCPUs (AMD EPYC).", "a run of the DFT code that needed more memory (165 atoms): 2,555 s on 16 vCPUs (Intel Xeon).", "r²SCAN+rVV10 relaxation of a molecule in the DFT code, with the learned potential OrbMol-v2 choosing the steps, 2 runs (2 to 15 atoms): 12 to 28 s each on 16 vCPUs (AMD EPYC).", "HSE06-D3(BJ) single point of a molecule in the DFT code, with a search for lower electronic states (15 atoms): 13 s on one H200.", "ωB97M-V single point of a molecule in the DFT code, with a search for lower electronic states (15 atoms): 21 s on one H200."]}